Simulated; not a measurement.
{"step": "MoO2(acac)2* + H* → MoO2(acac)* + Hacac*", "covered_by": "H*, 8 in the cell, or 4.6 a nm²", "abbreviations": {"Hacac": "acetylacetone (enol), C5H8O2", "acac": "acetylacetonate, C5H7O2"}, "face": "Mo(110)", "about": "Part of a network of reactions for the thermal atomic layer deposition of Mo on itself. The slab was cut from the crystal at rev-vdW-DF2's lattice (a = 3.149 Å), and is 6.7 Å thick, with its lowest 50% of atoms held. In rev-vdW-DF2's tests of this slab with Cl, CO and an adatom, a finer k-mesh than the energies' moved an energy of adsorption by up to 0.03 eV (1.5%), a wider cell (where the site was the same) by 0.02 eV (0.8%), and more held layers by 0.02 eV (0.9%), where the percentages are of those energies' mean size. ", "method": "Plane-wave PAW DFT in our DFT code. rev-vdW-DF2 made the structures and vibrations, from starts that learned potentials proposed, and r²SCAN+rVV10, optB88-vdW and RPBE are single points on those structures. optB88-vdW is close kin to rev-vdW-DF2, so their agreement shows little. RPBE has no dispersion, so it binds large fragments too weakly, to the slab and to each other. A star marks what is adsorbed. Energies are electronic, with no zero-point energy unless they say so. PET-MAD ran with D3 dispersion. The slab is Mo100, with its lowest 50 atoms held, in a cell of 1.75 nm² by 27.5 Å, with a dipole correction. Its k-mesh is 2×2 shifted for structures and 3×3 for energies, which are extrapolated from a Gaussian smearing of 0.2 eV. Each energy had a search for lower electronic states. rev-vdW-DF2's also tested for a magnet, and the other methods have spin only where it found one. In a bond or a structure the slab's atoms are marked (s) and the layer's (l), and z is from the slab's highest atom under the layer alone. Atoms count as bonded within 1.22 times the sum of their covalent radii plus 0.1 Å, and hollows of different stacking aren't told apart. Wavenumbers are with the slab held still, so by the reduced mass the stretch of a bond to one of its atoms is too low, by up to about half where that atom is much the lighter. The layer is held still too, so the stretch of a heavy atom's bond to one of its light atoms can be several times too low. The layer's copies are spectators, and whatever the equation names is added to them. Every structure has that same count, which stay whole on the slab but are arranged anew, and its energy is taken against the layer alone, as its own search arranged it, which needn't be the lowest way. What is added can squeeze the spectators into the rest of a small cell, which can cost more than on a wide face at this coverage. Only a metal atom that is added, bare or in a complex, may bond to spectators, and not if one of its ligands is their like. Any other bond to one counts as another species, and so as another step. Whether such a layer would form, or last at a process's temperature, isn't tested here. Each reactant and product is at its lowest found, in a cell of its own with the whole layer. But MoO2(acac)2* was sought by landing the free molecule, so a lower form may lie behind a barrier. A path may pass through such a form, and the values still count from the given one.", "the_layer_alone_in_rev-vdW-DF2": {"copies_by_their_bonds": {"H to 3 Mo": 8}}, "search": "The learned potential PET-MAD began 64 scans, tried tops in 96 further arrangements of the spectators, and refined the lowest. DFT tried 1 of its lowest paths, and a lower one may exist. Moves between sites, of the spectators too, are taken to be faster than the step.", "known_errors": ["Against 15 barriers of small molecules on Ru, Rh, Ir and NiAl, derived from measurements (three are those of functionals that match molecular beams, one of them RPBE), the mean absolute error was 0.41 eV (46% of the mean size) in rev-vdW-DF2, 0.50 (55%) in r²SCAN+rVV10, 0.35 (39%) in optB88-vdW and 0.16 (18%) in RPBE. On average rev-vdW-DF2 put the 7 from the gas 0.56 eV (77%) too low, the 5 splittings on the surface 0.29 eV (31%) too low and the 3 recombinations 0.28 eV (22%) too high. In rev-vdW-DF2, 29 differences between them of over 0.2 eV (0.87 on average) were 58% off, and 86% had the right sign. So rev-vdW-DF2 missed our pass mark (0.2 eV and 25%, with differences under 50% off and 85% right in sign). RPBE met it. Trends between faces are barely tested. No measured case had a halogen, a precursor or a large ligand, or was on Mo or a silicide.", "In all 26 whole reactions that were checked against tabulated enthalpies (of metal halides, carbonyls and RuO₄), all four methods put the way from the gaseous precursor to the film too far uphill, by a mean 1.6 to 1.9 eV a molecule (47% to 57% of the mean size). Their spread doesn't show this error, and how it's shared among the steps is unknown.", "That check is of clean faces. Among spectators only two values were checked, water's binding among O on Ru and CO's barrier to burning among O on Rh (with 0.44 of a layer, against the measured 0.5), and the mean absolute error was 0.18 eV (20% of the mean size) in rev-vdW-DF2, 0.33 (37%) in r²SCAN+rVV10, 0.18 (21%) in optB88-vdW and 0.27 (30%) in RPBE. These are too few for a pass.", "A lower arrangement may exist. A fragment that is no step's reactant has seldom had such a start.", "Of 161 random states and tops on covered faces, a search twice as long from another seed found one lower by over 0.1 eV for 29 (18%), by 1.12 eV at most, and only a higher one for 25. It found one for 1 of the 2 that had none.", "In 14 random cases with no spin in the narrower cells, VASP's r²SCAN+rVV10 gave the saddles' heights over their two ends within 0.008 eV of this program's on average (1.0% of their mean size), and 0.04 eV at worst."], "outcome": "On the lowest proposed path DFT couldn't converge this step's saddle, so the barrier is only an estimate, which may be too high or too low. The top is no stationary point: DFT relaxed it with its reacting coordinates held where PET-MAD's path was highest, and with springs on any other bond within the adsorbate that was about to part. ", "top_above_the_reactants_eV": {"clean": {"r²SCAN+rVV10": 1.86, "optB88-vdW": 1.8, "RPBE": 1.97}}, "in_rev-vdW-DF2": {"apart": {"MoO2(acac)2*": "Mo to 4 Mo; C to 2 Mo; H to 1 Mo; C to 1 Mo; O to 1 Mo; O to 3 Mo (×2)", "H*": "H to 3 Mo"}, "at_the_top": {"bonds_to_the_slab_Å": {"Mo1–Mo(s)": [2.56, 2.62, 2.92, 2.98], "C6–Mo(s)": [2.2], "O7–Mo(s)": [2.11, 2.29, 2.34], "C8–Mo(s)": [2.58, 2.68], "C10–Mo(s)": [2.25], "O15–Mo(s)": [2.35, 2.5], "O30–Mo(s)": [2.13, 2.14, 2.2], "O31–Mo(s)": [2.08, 2.13, 2.13], "H32–Mo(s)": [2.17]}, "own_bonds_Å": {"C2–C6": 1.5, "C6–O7": 1.4, "C6–C8": 1.45, "C8–C10": 1.44, "C10–C11": 1.51, "C10–O15": 1.39, "C16–C20": 1.5, "Mo1–O21": 2.02, "C20–O21": 1.29, "C20–C22": 1.4, "C22–C24": 1.4, "C24–C25": 1.5, "Mo1–O29": 2.04, "C24–O29": 1.3, "Mo1–O30": 2.06, "Mo1–O31": 2.13, "O15–H32": 1.25}, "bader_charge_e": -2.83, "bader_charges_e": {"Mo1": 1.31, "C2": 0.04, "C6": 0.34, "O7": -1.09, "C8": -0.15, "C10": 0.34, "C11": 0.04, "O15": -1.05, "C16": 0.02, "C20": 0.72, "O21": -1.14, "C22": -0.04, "C24": 0.72, "C25": 0.02, "O29": -1.12, "O30": -1.1, "O31": -1.09}, "work_function_eV": {"the_layer_alone": 4.85, "with_it": 3.69}, "wavenumbers_cm-1": "1281i 29 40 49 62 94 104 121 126 136 139 144 156 175 178 181 191 207 221 230 238 250 261 274 276 287 311 357 360 384 392 396 409 426 441 471 482 491 496 521 573 593 636 653 666 744 783 805 859 928 930 932 967 989 1000 1005 1007 1012 1016 1018 1103 1165 1171 1188 1271 1302 1342 1345 1350 1352 1354 1393 1408 1409 1417 1422 1424 1426 1433 1440 1489 1520 2888 2890 2934 2935 2942 2963 2990 2998 3004 3013 3019 3049 3049 3105", "to_the_nearest_spectators_Å": ["H4–H(l) 2.72", "H9–H(l) 2.78", "O31–H(l) 3.14"]}}, "notes": ["Some of the clean face's values are from a cell of another width."], "doubts": ["Some of these results are doubtful; see the notes after them."], "notes_on_the_results": {"doubts": ["In rev-vdW-DF2 1 of 5 starts of MoO2(acac)2* didn't stay as they were. The lowest of those became MoO2(acac)* + acac*, 0.33 eV above the given state, which may be short-lived.", "In rev-vdW-DF2 1 of 4 starts of MoO2(acac)2* on the clean face didn't stay as they were. The lowest of those became MoO(acac)2* + O*, 0.04 eV below the given state, which may be short-lived.", "On the clean face, past the top the new bond has formed, but the products are still joined. DFT didn't follow the rest of the way, so the barrier may be too low."]}, "run_times": ["a search for a fragment's layers with the learned potential PET-MAD (142 atoms): 2,122 s on 16 vCPUs (AMD EPYC).", "anneals by molecular dynamics, and relaxations with a learned potential, and not DFT (108 atoms): 107 s on one shared H100.", "relaxations with a learned potential, and not DFT (108 atoms): 2 s on one shared H100.", "rev-vdW-DF2 relaxation of a slab in our DFT code, 4 runs (108 atoms): 71 to 119 s each on 16 vCPUs (AMD EPYC).", "rev-vdW-DF2 single point on a slab in our DFT code, with a search for lower electronic states, 2 runs (108 atoms): 67 to 314 s each on 16 vCPUs (AMD EPYC).", "a search for a fragment's poses with the learned potential PET-MAD (131 atoms): 2,301 s on 16 vCPUs (AMD EPYC).", "a search for a step's saddles with the learned potential PET-MAD, 2 runs (132 to 140 atoms): 3,045 to 6,298 s each on 16 vCPUs (AMD EPYC).", "a search for a fragment's poses among spectators with the learned potential PET-MAD (139 atoms): 1,525 s on 16 vCPUs (AMD EPYC).", "rev-vdW-DF2 search for a saddle and its ends in our DFT code, with the learned potential PET-MAD choosing the steps (140 atoms): 27,250 s on 16 vCPUs (Intel Xeon).", "a run of our DFT code that needed more memory, 2 runs (108 to 140 atoms): 244 to 527 s each on 16 vCPUs (AMD EPYC).", "rev-vdW-DF2 single point on a slab in our DFT code, with a search for lower electronic states, 2 runs (108 to 140 atoms): 233 to 405 s each on 32 vCPUs (AMD EPYC, Intel Xeon).", "r²SCAN+rVV10 single point on a slab in our DFT code, with a search for lower electronic states, 2 runs (108 to 140 atoms): 252 to 505 s each on 16 vCPUs (AMD EPYC, Intel Xeon).", "optB88-vdW single point on a slab in our DFT code, with a search for lower electronic states, 2 runs (108 to 140 atoms): 94 to 167 s each on 16 vCPUs (AMD EPYC).", "RPBE single point on a slab in our DFT code, with a search for lower electronic states, 2 runs (108 to 140 atoms): 73 to 119 s each on 16 vCPUs (AMD EPYC).", "rev-vdW-DF2 force constants of an adsorbate by finite differences in our DFT code, 6 runs (140 atoms): 1,669 to 2,180 s each on 16 vCPUs (AMD EPYC, Intel Xeon)."]}